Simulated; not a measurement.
{"formula": "C9H15NO3", "space_group": "P2_1", "property": "orbital make-up of the electronic states", "method": {"name": "r²SCAN+rVV10, with Löwdin's projections of the states", "program": "our DFT code", "known_error": "In our tests on 61 crystals, our DFT code and VASP agreed within 0.05 eV on a centre and 1 point on a share nine times in ten, but another choice of orbitals often changes a share by 10 to 60% of itself, and typically moves a centre by 0.1 eV, or by 0.3 for an early metal's d and 0.7 for a metal's p."}, "notes": ["Our DFT code projects the states on free atoms' orbitals, made orthogonal by Löwdin's method, and our own script averages over energy, so counts and shares are approximate.", "A shell's centre is the mean energy of the middle 80% of its filled states, over all its element's atoms, and its marks are the means around their 10% and 90% points. Its count includes its share of the bonds, so a formally empty shell has one too.", "What a shell has below the lowest energy that is counted, as in the 2s bands of N, O and F, is left out, so its count can be short.", "Energies are from the valence-band top, and states are counted down to −12 eV. A shell may have gaps between its marks, so its centre is a mean and needn't be a level. Weight in a distant band can pull a mark far out, and the centre too.", "The shares of the highest filled and the lowest empty state are means over any states that are degenerate with them. Those within 0.3 eV can differ, since a flatter band nearby can outweigh that state.", "The rest of the states lies in shells that aren't named, such as most elements' outer s, or in no orbital, as between the atoms.", "The remaining notes are on the crystal's structure and ground state.", "In a crystal of molecules, the gap in r²SCAN+rVV10 was typically 35 to 45% narrower than by G₀W₀ in our tests."], "caution": "The crystal's structure or ground state is in some doubt; see the notes after the results.", "values": {"filled_shells": {"C 2p": {"electrons_per_atom": 2.7, "centre_eV": -4.66, "lower_mark_eV": -8.0, "upper_mark_eV": -1.7}, "H 1s": {"electrons_per_atom": 0.6, "centre_eV": -4.63, "lower_mark_eV": -8.3, "upper_mark_eV": -1.9}, "O 2p": {"electrons_per_atom": 4.6, "centre_eV": -3.23, "lower_mark_eV": -8.1, "upper_mark_eV": -0.2}, "N 2p": {"electrons_per_atom": 3.6, "centre_eV": -3.07, "lower_mark_eV": -8.3, "upper_mark_eV": -0.4}}, "shares_within_0.3_eV_of_the_valence_band_top_percent": {"O 2p": 56, "C 2p": 20, "N 2p": 12, "H 1s": 7, "the rest": 5}, "shares_within_0.3_eV_of_the_conduction_band_bottom_percent": {"C 2p": 47, "N 2p": 32, "H 1s": 11, "O 2p": 3, "the rest": 7}, "shares_of_the_highest_filled_state_percent": {"O 2p": 48, "C 2p": 23, "N 2p": 17, "H 1s": 7, "the rest": 6}, "shares_of_the_lowest_empty_state_percent": {"C 2p": 47, "N 2p": 31, "H 1s": 11, "O 2p": 3, "the rest": 8}}, "structure": {"cell": {"a": 5.356, "b": 7.733, "c": 11.112, "beta": 90.45}, "sites": [["C", "2a", 0.072, 0, 0.0696], ["C", "2a", 0.1147, 0.5265, 0.8315], ["C", "2a", 0.1918, 0.7143, 0.8157], ["C", "2a", 0.1899, 0.2592, 0.5736], ["C", "2a", 0.2258, 0.4239, 0.6479], ["C", "2a", 0.3183, 0.2769, 0.4521], ["C", "2a", 0.3908, 0.5804, 0.1917], ["C", "2a", 0.4291, 0.3766, 0.7398], ["C", "2a", 0.4452, 0.1826, 0.7271], ["H", "2a", 0.0283, 0.796, 0.801], ["H", "2a", -0.0082, 0.2299, 0.5588], ["H", "2a", 0.1203, 0.8635, 0.0639], ["H", "2a", 0.0066, 0.5419, 1.0163], ["H", "2a", 0.2413, 0.0743, 0.0877], ["H", "2a", 0.1973, 0.622, 0.2047], ["H", "2a", 0.2253, 0.3813, 0.402], ["H", "2a", 0.2903, 0.7591, 0.8961], ["H", "2a", 0.2698, 0.5367, 0.5927], ["H", "2a", 0.3136, 0.7287, 0.7382], ["H", "2a", 0.2939, 0.1565, 0.4011], ["H", "2a", 0.379, 0.9203, 0.573], ["H", "2a", 0.3902, 0.9375, 0.2753], ["H", "2a", 0.4059, 0.4422, 0.2088], ["H", "2a", 0.4377, 0.6063, 0.0978], ["O", "2a", 0.015, 0.4579, 0.7224], ["O", "2a", 0.3313, 0.4226, 0.8553], ["O", "2a", 0.4247, 0.8125, 0.5298], ["N", "2a", 0.3119, 0.1192, 0.6421]], "relaxed_in": "r²SCAN+rVV10", "starting_structure": "a measured one from the Crystallography Open Database"}, "ground_state": {"method": "r²SCAN+rVV10", "program": "our DFT code", "energy_above_hull_meV_per_atom": 179, "magnetic_order": "none"}, "notes_on_the_results": {"notes": ["The remaining notes are on the crystal's structure and ground state.", "The crystal's relaxation moved far from the starting structure.", "Its volume ends 8% smaller than in the measured structure from which it began. The calculation leaves out thermal and zero-point expansion."]}, "run_times": {"this_property": ["Our DFT code, r²SCAN+rVV10 single point with density of states (56 atoms, 60 k-points, 385-point k-mesh for the density of states): 1.8 min on 16 vCPUs (AMD EPYC)."]}}